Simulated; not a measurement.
{"formula": "BiRe2O6", "space_group": "C2/c", "property": "band gap", "method": {"name": "HSE06, without phonons or spin–orbit coupling, but for the values that name the coupling", "program": "dft", "known_error": "In our tests HSE06 closed several narrow gaps, of up to 0.3 eV, and an optical one of 0.75 eV. A zero can also be false where the real crystal has a lower symmetry."}, "notes": ["The calculation keeps the crystal's symmetry, so it could miss a gap that needs orbitals or charges to order, or atoms to pair."], "values": {"band_gap_eV": 0.0, "band_gap_with_spin_orbit_eV": 0.0}, "structure": {"cell": {"a": 16.089, "b": 4.93, "c": 5.534, "beta": 92.3}, "sites": [["Bi", "4e", 0, 0.2241, 0.25], ["Re", "8f", 0.1817, 0.265, 0.8897], ["O", "8f", 0.0709, 0.096, 0.9175], ["O", "8f", 0.1397, 0.4738, 0.614], ["O", "8f", 0.2157, 0.0201, 0.1694]], "relaxed_in": "r²SCAN", "starting_structure": "a calculated one from the Materials Project"}, "ground_state": {"method": "r²SCAN", "program": "dft", "energy_above_hull_meV_per_atom": 0, "band_gap_eV": 0.0, "band_gap_with_spin_orbit_eV": 0.0, "magnetic_order": "none"}, "notes_on_the_results": {"notes": ["The valence and conduction bands overlap, by at least 0.68 eV.", "When HSE06 is made self-consistent with spin–orbit coupling, any gap is still under 0.05 eV."]}, "run_times": {"this_property": ["HSE06 single point with band energies (18 atoms, 72 k-points, bands at 8 k-points): 3.7 min on 16 vCPUs (AMD EPYC).", "HSE06 single point (18 atoms, 72 k-points): 2.0 min on 16 vCPUs (AMD EPYC).", "HSE06+SOC single point with band energies (18 atoms, 72 k-points, bands at 4 k-points): 16 min on 32 vCPUs (AMD EPYC).", "Together these used 10 vCPU-hours."]}}